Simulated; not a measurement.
{"formula": "La4Si2O7Se3", "space_group": "I4_1/amd", "property": "point defect", "of": {"defect": "Se on Si's site"}, "method": {"name": "r²SCAN supercell at one k-point, searched from several starting structures in PBEsol, corrected for its size, and set against HSE06's band edges", "program": "VASP 6.6.1, with our DFT code for the band edges and the permittivity, and pydefect 0.10.1 for the correction"}, "notes": ["Charges from +2 to −4 were calculated, in a supercell of 64 atoms whose images lie 11.4 Å apart. There, at one mean-value k-point, away from Γ, VASP relaxed 27 defect structures with PBEsol, and then, with r²SCAN, the best at each charge that the defect held. A relaxation stops, often at its first step in the second functional, once it is predicted to gain under 4 meV more in the first or 8 meV in the second, and that gain is counted. One that runs out of steps may have up to 50 meV left. The size correction (after Kumagai and Oba) uses a static permittivity of 17.6 to 18.1 by axis.", "The remaining notes are on the crystal's structure and ground state.", "The gap in r²SCAN is typically 20 to 30% too narrow, by our tests."], "caution": "Some of these results are doubtful; see the notes after them.", "values": {"host_band_gap_eV": 3.33, "stable_charges": [0, -2, -4], "transition_levels": [{"charges": "0/-2", "above_valence_band_eV": 1.16, "below_conduction_band_eV": 2.17}, {"charges": "-2/-4", "above_valence_band_eV": 1.94, "below_conduction_band_eV": 1.4}], "formation_energy_with_fermi_level_at_valence_band_top_eV": {"+2": 6.04, "0": 5.26, "-1": 6.71, "-2": 7.58, "-3": 9.67, "-4": 11.45}, "formation_energy_with_fermi_level_in_mid_gap_eV": 4.25, "growth_for_these_energies": {"favours_the_defect": "most", "chemical_potentials_from_elements_at_0_K_eV": {"Se": -0.18, "Si": -2.99}, "in_equilibrium_with": ["solid SiO₂ from the Materials Project", "solid La₂SiO₄Se from the Materials Project", "solid LaSe₂ from the Materials Project"]}, "opposite_growth": {"chemical_potentials_from_elements_at_0_K_eV": {"Se": -1.78, "Si": 0.0}, "in_equilibrium_with": ["elemental Si", "solid La₂Se₃ (structure by analogy)", "solid La₂SiO₄Se from the Materials Project"], "adds_to_formation_energy_eV": 4.59}, "capture_of_a_carrier": {"charge_before": -4, "captures": "hole", "zero_phonon_line_eV": 1.79, "relaxation_energy_eV": 0.85, "mean_phonon_energy_meV": null, "huang_rhys_factor": null, "classical_barrier_to_nonradiative_capture_eV": null, "emission_peak_if_radiative_eV": 0.94, "emission_width_at_300_K_eV": 0.51}}, "structure": {"origin_choice": 2, "cell": {"a": 12.307, "c": 14.75}, "sites": [["La", "16g", 0.1719, 0.4219, 0.875], ["La", "16h", 0, 0.0094, 0.3343], ["Si", "16h", 0, 0.1266, 0.0944], ["O", "8e", 0, 0.25, 0.1376], ["O", "16h", 0, 0.0274, 0.1698], ["O", "32i", 0.1155, 0.1098, 0.0421], ["Se", "4a", 0, 0.75, 0.125], ["Se", "4b", 0, 0.25, 0.375], ["Se", "16f", 0.3529, 0, 0]], "relaxed_in": "r²SCAN", "starting_structure": "a calculated one from the Materials Project"}, "ground_state": {"method": "r²SCAN", "program": "our DFT code", "energy_above_hull_meV_per_atom": 0, "magnetic_order": "none"}, "notes_on_the_results": {"notes": ["Aligned by the mean electrostatic potential, HSE06's valence-band top lies 0.29 eV below r²SCAN's, and its conduction-band bottom 0.32 eV above r²SCAN's, whose gap is 2.73 eV with the supercell's settings. Unless it is said below, a deep level stays put while those edges move, so its depth changes by that edge's shift.", "The level (0/−2) takes more than one electron at once (negative U), and there the charge −1 lies 0.29 eV higher. The level (−2/−4) takes more than one electron at once (negative U), and there the charge −3 lies 0.15 eV higher. No positive state was found to be stable in the gap (though the crossing (+2/0) lies only 0.39 eV inside the valence band).", "At a charge of 0, it has 4 O at 1.82 to 1.92 Å, where Si had 4 O at 1.64 Å, and lies 0.6 Å off the site. At a charge of −2, it has 3 O at 1.98 to 2.52 Å and 1 Se at 2.53 Å, where Si had 4 O at 1.64 Å (of which 1 O is now 2.79 Å away), and lies 1.0 Å off the site, and 2 O atoms have moved 0.6 to 0.8 Å away from the defect's site. At a charge of −4, it has 2 O at 1.99 to 2.16 Å, where Si had 4 O at 1.64 Å (of which 2 O are now 3.04 Å away), and lies 1.3 Å off the site, and one O atom has moved 1.4 Å away from the defect's site.", "At a charge of −4 the defect can capture a hole from the valence-band top, which frees 1.79 eV. The atoms then rearrange, by 22.3 amu^½ Å in mass-weighted distance, and give 0.85 eV to phonons, so the emission peaks at 0.94 eV. Of that relaxation, 0.22 eV is the correction for the cell's size, mostly for the ions' polarisation beyond it. The motion and its forces are only those within the cell. An atom moves by 1.5 Å or more, so that distance is too long if a like site lies nearer. By the forces that set off that motion, the phonons' mean energy is 20 meV, and so the Huang–Rhys factor is 43. That makes the band 0.31 eV wide at half its height in the cold, and 0.51 eV at 300 K. The two states' parabolas cross 0.26 eV up, which is the classical barrier to capture without light. Any error in HSE06's gap passes into these energies. This capture is at the level (−3/−4), 1.79 eV above the valence-band top and 1.54 eV below the conduction-band bottom. That isn't among the levels above, since the state at a charge of −3 misses being stable by 0.15 eV where it comes nearest. In that state, with one unpaired electron and 74% of the atoms' spin on two Se, it has 4 O at 1.99 to 2.86 Å and 1 Se at 2.92 Å, where Si had 4 O at 1.64 Å, and lies 0.9 Å off the site, and 2 O atoms have moved 0.7 to 0.8 Å away from the defect's site. One pair of parabolas doesn't describe so long a move, so the phonons' energy, the Huang–Rhys factor and the barrier can't be trusted. The hole is taken from its band's edge, though by this method it first traps itself in this crystal, by 0.52 eV, which would lower the zero-phonon line by as much. In our tests in GaN, this method's emission peaks were 0.15 to 0.9 eV too low.", "Much of the conduction-band bottom lies on La, whose 4f levels r²SCAN misplaces, so the defect's levels are less sure than usual.", "O₂ is taken as no richer than at 1000 K and 1 bar, and all else is at 0 K. With the Fermi level less than 0.47 eV below the conduction-band bottom its energy is below zero, so it would form until it had pushed the Fermi level back.", "At a charge of +2, where it isn't stable, the last carriers may be the band's own, which only so small a cell holds near the defect. The size correction reaches 1.6 eV, so the energy at a charge of −4 is less sure. Only the nearest neighbours are listed, so longer bonds may be left out. HSE06 often makes so wide a gap too narrow, by a few tenths of an eV or, in the widest, by over 2 eV, so levels may lie further from one edge or both than is given, and one just inside the true gap may be missed. The edges' error also passes into the formation energies of charged states, and of those with a shallow or localised carrier."], "on_the_method": {"known_error": "This sort of defect wasn't checked systematically, but donors' levels deeper than 0.1 eV were 0.4 eV from measured ones on average, and anion vacancies' 0.6 eV; formation energies were 0.5 eV off for Schottky and Frenkel pairs, nearly all in halides, and a like calculation of neutral oxygen vacancies was 0.8 eV off."}}, "run_times": {"this_property": ["Our DFT code, r²SCAN single point (64 atoms, 2×2×2 k-mesh): 23 s on 4 vCPUs (AMD EPYC).", "Our DFT code, HSE06 single point with band energies (64 atoms, 2×2×2 k-mesh, bands at 1 k-point): 14 min on 32 vCPUs (AMD EPYC).", "Our DFT code, r²SCAN single point with band energies (64 atoms, 16 k-points, bands at 4 k-points): 23 s on 16 vCPUs (AMD EPYC).", "Our DFT code, r²SCAN DFPT Γ-point phonons, permittivity and Born charges with their ground state (64 atoms, 16 k-points, further k-points of its own for the field's response): 5.2 min on 16 vCPUs (AMD EPYC).", "pydefect, finite-size charge corrections, 29 runs: 2 to 3 s each on 4 vCPUs, summing to 69 s.", "Its runs, timed or not, include those on the perfect crystal, and any on an element, but not those behind its hull of competing phases."]}}